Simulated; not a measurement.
{"material": "P4₁32 Ta₃Al₂C(100) on Pnma Co₂Si(100)", "family": "joints between two conductors", "design": {"substrate": "Co2Si", "film": "Ta3Al2C", "fit": 1}, "method": "One abrupt interface between two stoichiometric slabs in vacuum, at 0 K, with the film strained to the substrate. Indices are on the axes of each space group's standard setting. Each crystal was relaxed beforehand in r²SCAN+rVV10 in VASP. The learned potential PET-MAD ranked its faces and endings, and with D3 chose the arrangement, and but for magnetic metals and some other magnets set the film's thinning and inner displacements and each slab's far face, which DFT holds as they are. r²SCAN+rVV10 in our DFT code (PAW, 480 eV, dipole correction) relaxed up to 6 Å on each side of the interface, and the same atoms of each slab alone, for up to three pairs of endings. The values are those of the pair with the highest work of separation less the cost of its two cuts, which is the potential's less what the bare slabs gain in DFT.", "check_against_measurements": {"summary": "The works were compared with published values for 30 pairs. The 6 pairs of solid elements, whose values rest on estimated surface energies, were 0.27 J/m² off (root mean square), but the 24 of a metal on a carbide, nitride or boride, mostly measured as liquid drops and then raised by 28% (the median by which the solid metals' calculated surface energies exceed their liquids' measured surface tensions), were 1.3 J/m² too high on average, and their differences hardly beat predicting none (1.15 against 1.26 J/m²). The work functions of 41 faces, nearly all of elements, were 0.31 eV off, and 0.11 eV too low on average. Works between other compounds, and the distance, are unchecked. About a fifth of the library was added after this comparison: most of its magnets, ordered alloys and semimetals, every crystal of over 24 atoms, and those with Pr, Nd or a noble gas.", "properties": {"work of separation": {"bar": "missed, with an error in a change of 1.18 J/m², against a bar of 0.45 and 1.44 for predicting no change", "least_change_taken_as_resolved": "1.45 J/m²"}, "contact potential": {"bar": "missed, with an error in a change of 0.41 eV, against a bar of 0.30 and 0.82 for predicting no change", "least_change_taken_as_resolved": "0.45 eV"}}}, "warnings": ["Co₂Si is taken to have no magnetic order, and so has no spin here, whether or not r²SCAN would give it a moment.", "Nothing tests how far the two crystals would react in time, or whether this interface could be grown. Other faces, endings or oxygen contents can give very different values."], "caution": "Some of these results are doubtful; see the notes after them.", "substrate": {"formula": "Co2Si", "space_group": "Pnma", "lattice_lengths_A": [4.798, 3.659, 6.982], "face": "(100)", "cells_in_the_ending": 1, "outer_planes_before_relaxing": "Co, Co at 0.4 Å, CoSi at 1.1 Å, CoSi at 1.7 Å", "on_the_relaxed_bare_face": "each element's outermost atom lies at a depth of 0.0 Å for Co and 0.8 Å for Si", "bare_work_function_eV": 4.06}, "film": {"formula": "Ta3Al2C", "space_group": "P4_132", "lattice_lengths_A": [7.043, 7.043, 7.043], "face": "(100)", "cells_in_the_ending": 1, "outer_planes_before_relaxing": "TaAl, TaC at 0.6 Å, TaAl at 1.0 Å, TaAl at 1.8 Å", "on_the_relaxed_bare_face": "each element's outermost atom lies at a depth of 0.0 Å for Ta, 0.0 Å for Al and 0.4 Å for C", "note": "The lattice lengths are the unstrained crystal's, and the bare levels the strained film's.", "bare_work_function_eV": 4.14}, "fit": "1 cell of Ta₃Al₂C(100) on 2 of Co₂Si(100), with [001] along [001], in 51.1 Å² and 102 atoms; the film is strained by +3.9% and −0.9% in the plane and −1.0% along its normal", "values": {"work_of_separation_J_per_m2": 5.72, "shortest_distance_across_A": 1.88, "contact_potential_eV": 0.08}, "standard_errors": {"work_of_separation_J_per_m2": 0.07, "contact_potential_eV": 0.1}, "definitions": {"work_of_separation_J_per_m2": "The energy to part the interface into two relaxed slabs, with the film still strained.", "shortest_distance_across_A": "The shortest distance between an atom of the substrate and one of the film.", "contact_potential_eV": "The film's work function less the substrate's, on the bare faces that join.", "standard_errors": "Rough allowances for tied endings, a field in a slab, charge in r²SCAN's bands or a semimetal's gap on the k-mesh. They aren't statistical, and leave out the method's own error."}, "search": ["the learned potential PET-MAD, with D3's dispersion, relaxed 126 placings of 9 pairs of endings, and has a work of separation of 6.08 J/m² for this one", "Co₂Si ends, before relaxing and in one cell of its face, in Co, Co at 0.4 Å, CoSi at 1.1 Å, CoSi at 1.7 Å", "Ta₃Al₂C ends, before relaxing and in one cell of its face, in TaAl, TaC at 0.6 Å, TaAl at 1.0 Å, TaAl at 1.8 Å", "Ta₃Al₂C is chiral, and the search may have laid it in either hand"], "other_endings": ["in the same DFT with Ta₃Al₂C ending in TaC, TaAl at 0.5 Å, TaAl at 1.3 Å, TaC at 1.8 Å, which ranks 0.09 J/m² behind: contact potential +0.28 eV and work of separation 5.58 J/m², with a bare work function of 4.35 eV for Ta₃Al₂C and C–Co nearest across (its joined cell's furthest atom, of Co, moved 0.78 Å)", "in the same DFT with Ta₃Al₂C ending in TaAl, TaAl at 0.9 Å, TaC at 1.4 Å, TaAl at 1.8 Å, which ranks 0.41 J/m² behind: contact potential +0.20 eV and work of separation 5.24 J/m², with a bare work function of 4.26 eV for Ta₃Al₂C and C–Co nearest across (its joined cell's furthest atom, of Co, moved 1.12 Å)", "another pair of endings ties with the first, in this ranking or in the potential's alone, so its values could have come first"], "bonding": "shortest distance across 1.88 Å (C–Co, the film's atom first); contacts within 1.17 times their covalent radii and 0.7 Å of both atoms' shortest: C–Co 3.9 per nm² at 1.88–1.89 Å, Al–Co 15.7 per nm² at 2.33–2.60 Å, Ta–Co 23.5 per nm² at 2.40–3.06 Å, Al–Si 2.0 per nm² at 2.42 Å, Ta–Si 7.8 per nm² at 2.73–2.94 Å", "structure": {"cell_A": [[0.0, 6.982, 0.0], [-7.319, 0.0, 0.0], [0.0, 0.0, 38.4]], "symbols": "Co Si Si Co Co Co Co Si Si Co Co Co Co Si Si Co Co Co Co Si Si Co Co Co Co Si Si Co Co Co Co Si Si Co Co Co Co Si Si Co Co Co Co Si Si Co Co Co Co Si Si Co Co Co Co Si Si Co Co Co Ta Al Ta C Al Ta Ta Al Ta C Al Ta Ta Al Ta C Al Ta Ta Al Ta C Al Ta Ta Al Ta C Al Ta Ta Al Ta C Al Ta Ta Al Ta C Al Ta", "substrate_atoms": 60, "positions_from_the_learned_potential_A": [[-2.75, 0.48, 7.62], [-2.74, 2.72, 7.74], [-0.92, 6.29, 8.2], [-0.91, 3.94, 8.35], [-0.92, 1.61, 8.85], [-2.75, 5.4, 9.2], [-2.74, 3.04, 9.97], [-2.74, 0.7, 9.96], [-0.91, 4.23, 10.57], [-0.92, 6.54, 10.6], [-0.91, 1.94, 11.28], [-2.74, 5.04, 11.64], [-2.75, 0.45, 12.25], [-2.74, 2.75, 12.4], [-0.91, 6.24, 12.89], [-0.91, 3.94, 13.01], [-0.97, 1.55, 13.65], [-2.74, 5.48, 14.04], [-2.74, 3.08, 14.71], [-2.73, 0.75, 14.95], [-0.92, 4.31, 15.24], [-0.87, 6.58, 15.34], [-0.96, 1.94, 16.03], [-2.87, 5.3, 16.53], [-2.55, 0.89, 17.89], [-3.23, 3.14, 17.45], [-0.88, 6.16, 17.56], [-1.15, 3.8, 17.43], [-0.28, 1.72, 18.36], [-2.5, 5.08, 19.01], [-6.41, 0.48, 7.62], [-6.4, 2.72, 7.74], [-4.58, 6.29, 8.2], [-4.57, 3.94, 8.35], [-4.57, 1.61, 8.85], [-6.4, 5.4, 9.2], [-6.4, 3.04, 9.97], [-6.4, 0.7, 9.96], [-4.57, 4.23, 10.57], [-4.58, 6.54, 10.6], [-4.57, 1.94, 11.28], [-6.4, 5.04, 11.64], [-6.4, 0.45, 12.25], [-6.4, 2.75, 12.4], [-4.57, 6.24, 12.89], [-4.57, 3.94, 13.01], [-4.51, 1.54, 13.65], [-6.42, 5.41, 14.0], [-6.38, 3.04, 14.73], [-6.41, 0.74, 14.54], [-4.56, 4.24, 15.31], [-4.64, 6.53, 15.26], [-4.45, 1.88, 16.07], [-6.41, 5.15, 16.46], [-6.39, 0.63, 16.74], [-6.22, 3.02, 17.08], [-4.42, 6.75, 17.51], [-4.77, 4.62, 18.32], [-4.87, 1.94, 18.58], [-6.23, 6.66, 18.9], [-0.79, 5.49, 30.78], [-5.55, 4.08, 30.69], [-2.81, 3.22, 30.14], [-7.03, 0.12, 30.33], [-3.6, 5.94, 30.16], [-5.41, 1.33, 29.8], [-1.5, 0.8, 29.2], [-0.17, 3.33, 29.08], [-6.46, 5.99, 28.52], [-3.42, 1.87, 28.73], [-1.97, 5.09, 28.26], [-4.64, 3.64, 28.05], [-3.98, 0.23, 27.48], [-6.65, 1.6, 27.27], [-2.15, 2.53, 26.92], [-5.17, 5.42, 26.88], [-1.15, 6.85, 26.51], [-7.03, 4.26, 26.31], [-3.38, 4.89, 25.71], [-4.8, 2.32, 25.54], [-5.8, 6.63, 25.14], [-1.55, 3.72, 25.17], [-2.97, 0.6, 24.79], [-0.3, 1.99, 24.6], [-0.97, 5.46, 23.99], [-5.6, 4.08, 23.76], [-2.81, 3.15, 23.43], [-7.06, 0.26, 23.41], [-3.79, 5.82, 23.01], [-5.16, 1.39, 22.86], [-1.6, 0.8, 22.3], [-0.13, 3.34, 22.06], [-6.42, 6.03, 21.75], [-3.39, 1.93, 21.63], [-1.95, 5.05, 21.33], [-4.6, 3.7, 21.03], [-3.96, 0.14, 20.38], [-6.49, 1.6, 20.41], [-2.18, 2.57, 19.9], [-5.33, 5.4, 19.96], [-1.15, 6.94, 19.82], [-7.1, 4.21, 19.38]], "relaxed_positions_A": [[-2.75, 0.48, 7.62], [-2.74, 2.72, 7.74], [-0.92, 6.29, 8.2], [-0.91, 3.94, 8.35], [-0.92, 1.61, 8.85], [-2.75, 5.4, 9.2], [-2.74, 3.04, 9.97], [-2.74, 0.7, 9.96], [-0.91, 4.23, 10.57], [-0.92, 6.54, 10.6], [-0.91, 1.94, 11.28], [-2.74, 5.04, 11.64], [-2.75, 0.45, 12.25], [-2.74, 2.75, 12.4], [-0.91, 6.24, 12.89], [-0.91, 3.94, 13.01], [-0.97, 1.54, 13.67], [-2.73, 5.46, 14.07], [-2.75, 3.07, 14.68], [-2.74, 0.73, 14.97], [-0.93, 4.28, 15.26], [-0.86, 6.57, 15.33], [-1.02, 1.94, 16.08], [-2.86, 5.34, 16.56], [-2.57, 0.94, 17.92], [-3.21, 3.17, 17.45], [-0.87, 6.22, 17.57], [-1.12, 3.86, 17.48], [-0.28, 1.69, 18.4], [-2.53, 5.1, 19.03], [-6.41, 0.48, 7.62], [-6.4, 2.72, 7.74], [-4.58, 6.29, 8.2], [-4.57, 3.94, 8.35], [-4.57, 1.61, 8.85], [-6.4, 5.4, 9.2], [-6.4, 3.04, 9.97], [-6.4, 0.7, 9.96], [-4.57, 4.23, 10.57], [-4.58, 6.54, 10.6], [-4.57, 1.94, 11.28], [-6.4, 5.04, 11.64], [-6.4, 0.45, 12.25], [-6.4, 2.75, 12.4], [-4.57, 6.24, 12.89], [-4.57, 3.94, 13.01], [-4.51, 1.53, 13.66], [-6.42, 5.39, 14.01], [-6.37, 3.01, 14.76], [-6.41, 0.72, 14.55], [-4.56, 4.24, 15.33], [-4.63, 6.52, 15.26], [-4.44, 1.9, 16.09], [-6.41, 5.17, 16.47], [-6.4, 0.66, 16.74], [-6.25, 3.04, 17.13], [-4.43, 6.79, 17.51], [-4.77, 4.67, 18.34], [-4.88, 1.96, 18.62], [-6.24, 6.67, 18.92], [-0.78, 5.49, 30.84], [-5.54, 4.08, 30.75], [-2.81, 3.22, 30.2], [-7.03, 0.12, 30.39], [-3.59, 5.94, 30.22], [-5.4, 1.33, 29.86], [-1.49, 0.8, 29.26], [-0.16, 3.33, 29.14], [-6.45, 5.99, 28.58], [-3.41, 1.87, 28.79], [-1.96, 5.09, 28.32], [-4.63, 3.64, 28.11], [-3.97, 0.23, 27.54], [-6.64, 1.6, 27.33], [-2.14, 2.53, 26.98], [-5.16, 5.42, 26.94], [-1.14, 6.85, 26.57], [-7.02, 4.26, 26.37], [-3.37, 4.89, 25.77], [-4.79, 2.32, 25.6], [-5.79, 6.63, 25.2], [-1.55, 3.72, 25.23], [-2.96, 0.6, 24.85], [-0.3, 1.99, 24.66], [-0.95, 5.47, 24.03], [-5.58, 4.08, 23.81], [-2.79, 3.15, 23.46], [-7.04, 0.26, 23.47], [-3.77, 5.83, 23.07], [-5.16, 1.39, 22.89], [-1.57, 0.81, 22.34], [-0.12, 3.35, 22.12], [-6.42, 6.03, 21.77], [-3.39, 1.92, 21.68], [-1.92, 5.06, 21.36], [-4.59, 3.69, 21.06], [-3.97, 0.18, 20.39], [-6.5, 1.61, 20.44], [-2.17, 2.55, 19.91], [-5.32, 5.41, 19.98], [-1.15, 6.93, 19.86], [-7.09, 4.22, 19.44]], "largest_force_eV_per_A": 0.03}, "notes_on_the_results": {"warnings": ["The joined cell has rearranged, moving an atom of Co in Co₂Si by 1.2 Å, and another search could end elsewhere.", "Co₂Si relaxed to a volume 6% under that of the measured structure from which it started."]}, "run_times": ["structure search with the learned potential PET-MAD and D3 (102 atoms): 567 s on 16 vCPUs (AMD EPYC).", "r²SCAN+rVV10 relaxation of a slab in our DFT code, 7 runs (42 to 102 atoms): 34 to 115 s each on 16 vCPUs (AMD EPYC, Intel Xeon).", "r²SCAN+rVV10 single point of a slab in our DFT code, 7 runs (42 to 102 atoms): 23 to 289 s each on 16 vCPUs (AMD EPYC, Intel Xeon)."]}